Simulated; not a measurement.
{"material": "P4/mbm Mo₃B₂(100) on R-3m Bi₄Se₃(0001)", "family": "joints between two conductors", "design": {"substrate": "Bi4Se3", "film": "Mo3B2", "fit": 1}, "method": "One abrupt interface between two stoichiometric slabs in vacuum, at 0 K, with the film strained to the substrate. Indices are on the axes of each space group's standard setting. Each crystal was relaxed beforehand in r²SCAN+rVV10 in VASP. The learned potential PET-MAD ranked its faces and endings, and with D3 chose the arrangement, and but for magnetic metals and some other magnets set the film's thinning and inner displacements and each slab's far face, which DFT holds as they are. r²SCAN+rVV10 in our DFT code (PAW, 480 eV, dipole correction) relaxed up to 6 Å on each side of the interface, and the same atoms of each slab alone, for up to three pairs of endings. The values are those of the pair with the highest work of separation less the cost of its two cuts, which is the potential's less what the bare slabs gain in DFT.", "check_against_measurements": {"summary": "The works were compared with published values for 30 pairs. The 6 pairs of solid elements, whose values rest on estimated surface energies, were 0.27 J/m² off (root mean square), but the 24 of a metal on a carbide, nitride or boride, mostly measured as liquid drops and then raised by 28% (the median by which the solid metals' calculated surface energies exceed their liquids' measured surface tensions), were 1.3 J/m² too high on average, and their differences hardly beat predicting none (1.15 against 1.26 J/m²). The work functions of 41 faces, nearly all of elements, were 0.31 eV off, and 0.11 eV too low on average. Works between other compounds, and the distance, are unchecked. About a fifth of the library was added after this comparison: most of its magnets, ordered alloys and semimetals, every crystal of over 24 atoms, and those with Pr, Nd or a noble gas.", "properties": {"work of separation": {"bar": "missed, with an error in a change of 1.18 J/m², against a bar of 0.45 and 1.44 for predicting no change", "least_change_taken_as_resolved": "1.45 J/m²"}, "contact potential": {"bar": "missed, with an error in a change of 0.41 eV, against a bar of 0.30 and 0.82 for predicting no change", "least_change_taken_as_resolved": "0.45 eV"}}}, "warnings": ["Nothing tests how far the two crystals would react in time, or whether this interface could be grown. Other faces, endings or oxygen contents can give very different values."], "caution": "Some of these results are doubtful; see the notes after them.", "substrate": {"formula": "Bi4Se3", "space_group": "R-3m", "lattice_lengths_A": [4.275, 4.275, 40.73], "face": "(0001)", "cells_in_the_ending": 1, "outer_planes_before_relaxing": "Se, Bi at 1.5 Å", "on_the_relaxed_bare_face": "each element's outermost atom lies at a depth of 0.0 Å for Se and 1.5 Å for Bi", "bare_work_function_eV": 4.98}, "film": {"formula": "Mo3B2", "space_group": "P4/mbm", "lattice_lengths_A": [6.01, 6.01, 3.142], "face": "(100)", "cells_in_the_ending": 1, "outer_planes_before_relaxing": "Mo, B at 0.7 Å, Mo at 1.0 Å, Mo at 2.0 Å", "on_the_relaxed_bare_face": "each element's outermost atom lies at a depth of 0.0 Å for Mo and 0.7 Å for B", "note": "The lattice lengths are the unstrained crystal's, and the bare levels the strained film's.", "bare_work_function_eV": 3.88}, "fit": "5 cells of Mo₃B₂(100) on 6 of Bi₄Se₃(0001), with [012] along [1-210], in 95.0 Å² and 142 atoms; the film is strained by +3.3% and −2.6% in the plane and −0.1% along its normal", "values": {"work_of_separation_J_per_m2": 2.5, "shortest_distance_across_A": 2.15, "contact_potential_eV": -1.11}, "standard_errors": {}, "definitions": {"work_of_separation_J_per_m2": "The energy to part the interface into two relaxed slabs, with the film still strained.", "shortest_distance_across_A": "The shortest distance between an atom of the substrate and one of the film.", "contact_potential_eV": "The film's work function less the substrate's, on the bare faces that join."}, "search": ["the learned potential PET-MAD, with D3's dispersion, relaxed 96 placings of 6 pairs of endings, and has a work of separation of 2.59 J/m² for this one", "Bi₄Se₃ ends, before relaxing and in one cell of its face, in Se, Bi at 1.5 Å", "Mo₃B₂ ends, before relaxing and in one cell of its face, in Mo, B at 0.7 Å, Mo at 1.0 Å, Mo at 2.0 Å"], "other_endings": ["in the same DFT with Mo₃B₂ ending in Mo, B at 0.4 Å, Mo at 1.0 Å, B at 1.7 Å, which ranks 0.12 J/m² behind: contact potential −0.44 eV and work of separation 2.16 J/m², with a bare work function of 4.54 eV for Mo₃B₂ and B–Bi nearest across (its joined cell's furthest atom, of Se, moved 2.37 Å; less sure, for a rearranged joined cell)", "in the same DFT with Bi₄Se₃ ending in Bi, Bi at 1.7 Å, which ranks 0.29 J/m² behind: contact potential −0.55 eV and work of separation 2.21 J/m², with a bare work function of 4.43 eV for Bi₄Se₃ and B–Bi nearest across (its joined cell's furthest atom, of Bi, moved 3.32 Å; less sure, for a rearranged joined cell and a slab that may have changed form)"], "bonding": "shortest distance across 2.15 Å (B–Se, the film's atom first); contacts within 1.17 times their covalent radii and 0.7 Å of both atoms' shortest: B–Se 1.1 per nm² at 2.15 Å, Mo–Se 16.9 per nm² at 2.47–2.80 Å, B–Bi 1.1 per nm² at 2.53 Å, Mo–Bi 6.3 per nm² at 2.82–3.06 Å", "structure": {"cell_A": [[-8.55, 0.0, 0.0], [2.137, -11.106, 0.0], [0.0, 0.0, 38.4]], "symbols": "Bi Bi Se Bi Se Bi Se Bi Bi Se Bi Se Bi Se Bi Bi Se Bi Se Bi Se Bi Bi Se Bi Se Bi Se Bi Bi Se Bi Se Bi Se Bi Bi Se Bi Se Bi Se B Mo Mo B Mo B Mo Mo B Mo B Mo Mo B Mo B Mo Mo B Mo B Mo Mo B Mo B Mo Mo B Mo B Mo Mo B Mo B Mo Mo B Mo B Mo Mo B Mo B Mo Mo B Mo B Mo Mo B Mo B Mo Mo B Mo B Mo Mo B Mo B Mo Mo B Mo B Mo Mo B Mo B Mo Mo B Mo B Mo Mo B Mo B Mo Mo B Mo B Mo Mo B Mo B Mo Mo B Mo", "substrate_atoms": 42, "positions_from_the_learned_potential_A": [[-2.14, -6.17, 7.12], [-6.41, -3.7, 8.87], [-4.27, -4.93, 11.47], [-2.14, -6.17, 12.97], [-4.3, -7.47, 14.73], [-5.8, -5.54, 17.88], [-2.92, -4.56, 19.08], [-4.27, -2.47, 7.12], [-6.41, -11.11, 8.87], [-6.41, -1.23, 11.47], [-4.27, -2.47, 12.97], [-6.37, -3.55, 14.76], [-7.11, -1.66, 16.64], [-5.5, -2.58, 19.31], [-6.41, -6.17, 7.12], [-2.14, -3.7, 8.87], [0.0, -4.93, 11.47], [-6.41, -6.17, 12.97], [0.04, -7.39, 14.72], [-0.08, -4.19, 17.61], [0.44, -7.63, 18.87], [0.0, -2.47, 7.12], [-2.14, -11.11, 8.87], [-2.14, -1.23, 11.47], [0.0, -2.47, 12.97], [-2.19, -3.64, 14.79], [-3.63, -2.03, 16.56], [-1.66, -1.26, 18.36], [0.0, -9.87, 7.12], [-4.27, -7.4, 8.87], [-2.14, -8.64, 11.47], [0.0, -9.87, 12.97], [-4.18, -0.04, 14.7], [-2.95, -7.48, 18.8], [-2.1, -10.43, 18.26], [-4.27, -9.87, 7.12], [0.0, -7.4, 8.87], [-6.41, -8.64, 11.47], [-4.27, -9.87, 12.97], [-8.51, -0.07, 14.76], [-6.44, -8.17, 16.43], [-5.68, -9.99, 18.83], [-3.19, -4.98, 31.28], [-3.25, -7.23, 30.97], [-1.16, -5.08, 30.29], [-5.29, -7.16, 29.88], [-3.64, -5.44, 29.12], [-1.98, -3.73, 28.57], [-3.98, -8.03, 28.11], [-1.79, -5.76, 27.19], [-4.11, -5.93, 26.85], [-1.49, -3.2, 26.18], [-3.13, -4.92, 25.47], [-3.29, -7.28, 25.15], [-1.14, -5.06, 24.17], [-5.28, -7.14, 23.87], [-3.63, -5.42, 23.13], [-1.97, -3.71, 22.42], [-3.99, -8.05, 22.18], [-1.84, -5.76, 21.2], [-4.21, -6.09, 20.93], [-1.29, -3.03, 20.13], [-5.33, -2.76, 31.28], [-5.38, -5.01, 30.97], [-3.3, -2.86, 30.29], [-7.42, -4.94, 29.88], [-5.78, -3.22, 29.12], [-4.12, -1.5, 28.57], [-6.12, -5.81, 28.11], [-3.93, -3.54, 27.19], [-6.24, -3.71, 26.85], [-3.62, -0.98, 26.18], [-5.27, -2.7, 25.48], [-5.42, -5.06, 25.14], [-3.28, -2.85, 24.18], [-7.4, -4.92, 23.86], [-5.75, -3.21, 23.16], [-4.09, -1.49, 22.45], [-6.11, -5.81, 22.11], [-3.9, -3.51, 21.22], [-6.27, -3.76, 20.91], [-3.5, -0.83, 20.13], [-1.06, -7.2, 31.28], [-1.11, -9.45, 30.97], [0.98, -7.31, 30.29], [-3.15, -9.38, 29.88], [-1.5, -7.67, 29.12], [0.15, -5.95, 28.57], [-1.84, -10.25, 28.11], [0.35, -7.98, 27.19], [-1.97, -8.15, 26.85], [0.65, -5.42, 26.18], [-1.0, -7.13, 25.48], [-1.15, -9.5, 25.16], [1.0, -7.27, 24.19], [-3.14, -9.37, 23.89], [-1.51, -7.63, 23.2], [0.13, -5.96, 22.41], [-1.81, -10.24, 22.16], [0.27, -8.05, 21.31], [-2.0, -8.24, 21.01], [0.77, -5.41, 20.12], [1.08, -9.42, 31.28], [-1.11, -0.57, 30.97], [-5.44, -9.53, 30.29], [-3.15, -0.49, 29.88], [0.64, -9.89, 29.12], [-6.26, -8.17, 28.57], [-1.84, -1.37, 28.11], [-6.07, -10.2, 27.19], [0.17, -10.37, 26.85], [-5.76, -7.65, 26.18], [1.14, -9.35, 25.5], [-1.16, -0.63, 25.17], [-5.43, -9.5, 24.22], [-3.14, -0.49, 23.89], [0.64, -9.86, 23.24], [-6.28, -8.18, 22.41], [-1.78, -1.32, 22.16], [-6.12, -10.24, 21.3], [0.14, -10.42, 21.02], [-5.69, -7.62, 19.99], [-7.47, -0.54, 31.28], [-7.52, -2.79, 30.97], [-5.44, -0.64, 30.29], [-1.01, -2.72, 29.88], [-7.91, -1.0, 29.12], [-4.12, -10.39, 28.57], [0.29, -3.59, 28.11], [-6.07, -1.32, 27.19], [0.17, -1.49, 26.85], [-3.62, -9.87, 26.18], [-7.41, -0.47, 25.5], [-7.56, -2.85, 25.15], [-5.41, -0.61, 24.22], [-0.99, -2.71, 23.87], [-7.89, -0.97, 23.24], [-4.14, -10.37, 22.49], [0.32, -3.56, 22.12], [-6.09, -1.27, 21.36], [0.19, -1.51, 21.02], [-3.55, -9.89, 20.19]], "relaxed_positions_A": [[-2.14, -6.17, 7.12], [-6.41, -3.7, 8.87], [-4.27, -4.93, 11.47], [-2.14, -6.17, 12.97], [-4.29, -7.48, 14.77], [-5.78, -5.61, 17.85], [-2.92, -4.61, 19.15], [-4.27, -2.47, 7.12], [-6.41, -11.11, 8.87], [-6.41, -1.23, 11.47], [-4.27, -2.47, 12.97], [-6.34, -3.57, 14.82], [-7.11, -1.63, 16.62], [-5.51, -2.57, 19.31], [-6.41, -6.17, 7.12], [-2.14, -3.7, 8.87], [0.0, -4.93, 11.47], [-6.41, -6.17, 12.97], [-0.0, -7.41, 14.73], [-0.1, -4.16, 17.62], [0.45, -7.61, 18.91], [0.0, -2.47, 7.12], [-2.14, -11.11, 8.87], [-2.14, -1.23, 11.47], [0.0, -2.47, 12.97], [-2.18, -3.65, 14.8], [-3.59, -2.05, 16.54], [-1.65, -1.24, 18.38], [0.0, -9.87, 7.12], [-4.27, -7.4, 8.87], [-2.14, -8.64, 11.47], [0.0, -9.87, 12.97], [-4.18, -0.05, 14.75], [-2.92, -7.54, 18.73], [-2.14, -10.4, 18.24], [-4.27, -9.87, 7.12], [0.0, -7.4, 8.87], [-6.41, -8.64, 11.47], [-4.27, -9.87, 12.97], [-8.54, -0.08, 14.81], [-6.47, -8.19, 16.35], [-5.66, -9.99, 18.85], [-3.2, -4.95, 31.32], [-3.25, -7.2, 31.01], [-1.16, -5.06, 30.33], [-5.29, -7.13, 29.92], [-3.64, -5.42, 29.16], [-1.98, -3.7, 28.61], [-3.98, -8.0, 28.15], [-1.79, -5.73, 27.23], [-4.11, -5.9, 26.89], [-1.49, -3.17, 26.22], [-3.14, -4.91, 25.51], [-3.29, -7.25, 25.19], [-1.16, -5.04, 24.21], [-5.3, -7.13, 23.91], [-3.62, -5.4, 23.14], [-1.96, -3.67, 22.48], [-3.98, -8.01, 22.24], [-1.82, -5.72, 21.23], [-4.22, -6.11, 20.96], [-1.32, -3.01, 20.16], [-5.33, -2.73, 31.32], [-5.38, -4.98, 31.01], [-3.3, -2.83, 30.33], [-7.42, -4.91, 29.92], [-5.78, -3.2, 29.16], [-4.12, -1.48, 28.61], [-6.12, -5.78, 28.15], [-3.93, -3.51, 27.23], [-6.24, -3.68, 26.89], [-3.62, -0.95, 26.22], [-5.27, -2.69, 25.52], [-5.42, -5.04, 25.18], [-3.29, -2.84, 24.22], [-7.41, -4.91, 23.88], [-5.74, -3.2, 23.16], [-4.09, -1.44, 22.52], [-6.12, -5.78, 22.14], [-3.87, -3.42, 21.24], [-6.3, -3.76, 20.91], [-3.51, -0.8, 20.17], [-1.06, -7.17, 31.32], [-1.11, -9.43, 31.01], [0.98, -7.28, 30.33], [-3.15, -9.35, 29.92], [-1.5, -7.64, 29.16], [0.15, -5.92, 28.61], [-1.84, -10.22, 28.15], [0.35, -7.95, 27.23], [-1.97, -8.12, 26.89], [0.65, -5.4, 26.22], [-1.0, -7.13, 25.53], [-1.15, -9.49, 25.2], [0.98, -7.26, 24.25], [-3.15, -9.36, 23.93], [-1.5, -7.62, 23.21], [0.13, -5.93, 22.47], [-1.8, -10.2, 22.2], [0.32, -7.99, 21.35], [-2.02, -8.19, 21.01], [0.75, -5.39, 20.14], [1.08, -9.4, 31.32], [-1.11, -0.54, 31.01], [-5.44, -9.5, 30.33], [-3.15, -0.47, 29.92], [0.64, -9.86, 29.16], [-6.26, -8.14, 28.61], [-1.84, -1.34, 28.15], [-6.07, -10.17, 27.23], [0.17, -10.35, 26.89], [-5.76, -7.62, 26.22], [1.13, -9.34, 25.55], [-1.16, -0.61, 25.2], [-5.45, -9.5, 24.27], [-3.14, -0.48, 23.91], [0.66, -9.84, 23.25], [-6.27, -8.14, 22.47], [-1.78, -1.27, 22.16], [-6.09, -10.18, 21.34], [0.14, -10.38, 21.05], [-5.66, -7.6, 20.01], [-7.47, -0.51, 31.32], [-7.52, -2.76, 31.01], [-5.44, -0.61, 30.33], [-1.01, -2.69, 29.92], [-7.91, -0.97, 29.16], [-4.12, -10.36, 28.61], [0.29, -3.56, 28.15], [-6.07, -1.29, 27.23], [0.17, -1.46, 26.89], [-3.62, -9.84, 26.22], [-7.41, -0.47, 25.54], [-7.56, -2.83, 25.19], [-5.42, -0.61, 24.26], [-1.0, -2.7, 23.89], [-7.89, -0.96, 23.25], [-4.14, -10.34, 22.54], [0.31, -3.52, 22.14], [-6.06, -1.25, 21.38], [0.19, -1.46, 21.06], [-3.55, -9.84, 20.24]], "largest_force_eV_per_A": 0.048}, "notes_on_the_results": {"warnings": ["Bi₄Se₃ has few states at its Fermi level, which its faces, strain or doping can therefore move, and it's calculated without spin–orbit coupling.", "The joined cell has rearranged, moving an atom of Bi in Bi₄Se₃ by 2.4 Å, and another search could end elsewhere.", "In the joined cell, through much of the slab of Bi₄Se₃, some distances between neighbours have changed by about 0.6 Å beyond any strain, so it may no longer have the structure that is named."]}, "run_times": ["structure search with the learned potential PET-MAD and D3 (142 atoms): 507 s on 16 vCPUs (AMD EPYC).", "r²SCAN+rVV10 relaxation of a slab in our DFT code, 7 runs (42 to 142 atoms): 65 to 529 s each on 16 vCPUs (Intel Xeon).", "r²SCAN+rVV10 single point of a slab in our DFT code, 3 runs (142 atoms): 247 to 539 s each on 60 vCPUs (AMD EPYC, Intel Xeon).", "r²SCAN+rVV10 single point of a slab in our DFT code, 4 runs (42 to 100 atoms): 82 to 198 s each on 16 vCPUs (Intel Xeon)."]}